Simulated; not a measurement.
{"formula": "ZrOF2", "space_group": "Pca2_1", "property": "Seebeck coefficient against doping and temperature", "of": {"carriers": "holes"}, "method": {"name": "Boltzmann equation at a constant relaxation time, on HSE06's bands with spin–orbit coupling, as our own script fitted them to its levels and r²SCAN's", "program": "The DFT code and BoltzTraP2 26.3.1", "known_error": "In our only tests with gaps over 1 eV in r²SCAN, on three oxides and TiCoSb, whose gaps reach 2.2 eV, it fell short of all 14 measured coefficients, typically by a third."}, "notes": ["BoltzTraP2 interpolated the bands from 335 k-points that symmetry leaves distinct, and misses further points near the edges by about 1 meV.", "Each mass is that of one parabolic band with as many holes and the same conductivity or Seebeck coefficient.", "While one sign of carrier conducts, the coefficient depends on how the relaxation time changes with energy, and not on its length. The second set of values has scattering in proportion to the density of states, which in doped crystals missed measurements by more, nearly always falling short, and sometimes had the wrong sign.", "Doping only moves the Fermi level in the static crystal's bands, which is crude at 10²¹ per cm³. Phonon drag and polarons are left out, and whether the crystal can be so doped or so heated isn't calculated.", "The remaining notes are on the crystal's structure and ground state.", "The gap of a halide in r²SCAN+rVV10 is typically 25 to 35% too narrow, by our tests."], "caution": "Some of these results are doubtful; see the notes after them.", "structure": {"cell": {"a": 5.267, "b": 7.444, "c": 4.997}, "sites": [["Zr", "4a", 0.0247, 0.1815, 0], ["O", "4a", 0.1449, 0.0388, 0.3427], ["F", "4a", 0.1831, 0.3361, 0.6978], ["F", "4a", 0.2063, 0.7037, 0.7941]], "relaxed_in": "r²SCAN+rVV10", "starting_structure": "a calculated one from the Open Quantum Materials Database"}, "values": {"net_doping_per_cm3": [1e+18, 1e+19, 1e+20, 1e+21], "seebeck_coefficient_microvolt_per_K": {"300 K": [654, 455, 258, 94], "600 K": [739, 541, 344, 161], "900 K": [787, 589, 391, 199]}, "seebeck_coefficient_with_scattering_by_density_of_states_microvolt_per_K": {"300 K": [635, 437, 239, 48], "600 K": [695, 496, 298, 111], "900 K": [741, 543, 345, 157]}, "seebeck_coefficient_by_axis_microvolt_per_K": {"a": {"300 K": [671, 472, 275, 116], "600 K": [766, 568, 371, 184], "900 K": [811, 613, 415, 219]}, "b": {"300 K": [540, 341, 141, 30], "600 K": [626, 428, 233, 95], "900 K": [717, 521, 328, 185]}, "c": {"300 K": [636, 438, 240, 59], "600 K": [697, 499, 301, 111], "900 K": [734, 536, 338, 144]}}, "conductivity_over_relaxation_time_1e18_per_ohm_m_s": {"300 K": [0.011, 0.11, 1.1, 11], "600 K": [0.011, 0.11, 1.1, 10], "900 K": [0.01, 0.1, 1.0, 9.9]}, "conductivity_over_relaxation_time_by_axis_1e18_per_ohm_m_s": {"a": {"300 K": [0.016, 0.17, 1.7, 20], "600 K": [0.019, 0.19, 2.0, 22], "900 K": [0.021, 0.21, 2.1, 22]}, "b": {"300 K": [3.5e-05, 0.00034, 0.0027, 0.0052], "600 K": [1.3e-05, 0.00013, 0.0012, 0.0056], "900 K": [8.1e-06, 8.1e-05, 0.00077, 0.0054]}, "c": {"300 K": [0.016, 0.16, 1.6, 12], "600 K": [0.013, 0.13, 1.2, 9.9], "900 K": [0.0097, 0.096, 0.95, 7.9]}}, "fermi_level_below_the_valence_band_top_eV": {"300 K": [-0.14, -0.08, -0.02, 0.09], "600 K": [-0.33, -0.21, -0.08, 0.07], "900 K": [-0.53, -0.35, -0.17, 0.03]}, "conductivity_mass_in_electron_masses": {"300 K": [2.6, 2.6, 2.6, 2.6], "600 K": [2.6, 2.6, 2.6, 2.7], "900 K": [2.8, 2.8, 2.8, 2.8]}, "seebeck_mass_in_electron_masses": {"300 K": [3.5, 3.4, 3.4, 3.4], "600 K": [3.3, 3.3, 3.3, 3.4], "900 K": [3.2, 3.2, 3.2, 3.2]}, "highest_power_factor_over_relaxation_time_1e10_W_per_m_K2_s": {"300 K": 9.5, "600 K": 27, "900 K": 39}, "doping_at_that_power_factor_per_cm3": {"300 K": 1e+21, "600 K": 1e+21, "900 K": 1e+21}, "seebeck_coefficient_at_that_power_factor_microvolt_per_K": {"300 K": 94, "600 K": 161, "900 K": 199}, "with_a_coefficient_of_at_least_100_microvolt_per_K": {"highest_power_factor_over_relaxation_time_1e10_W_per_m_K2_s": {"300 K": 9.2}, "doping_at_that_power_factor_per_cm3": {"300 K": 9e+20}, "seebeck_coefficient_at_that_power_factor_microvolt_per_K": {"300 K": 100}}, "gap_of_these_bands_eV": 5.94}, "ground_state": {"method": "r²SCAN+rVV10", "program": "dft", "energy_above_hull_meV_per_atom": 52, "magnetic_order": "none"}, "notes_on_the_results": {"notes": ["The bands are r²SCAN's, corrected by a fit to HSE06's own levels at 40 k-points. Near the edges the fit misses a point that is left out of it by about 2 meV, on average.", "The bands have a gap of 5.94 eV, against a gap of 4.76 eV in r²SCAN with spin–orbit coupling.", "Within 0.3 eV of their top, the valence bands have maxima at Γ (one valley) and at the zone-boundary point k = (0, 0.5, 0) (one valley, 0.12 eV lower). Here k is in the reciprocal axes of the conventional cell. Valleys with a barrier of under 15 meV between them count as one.", "The values without an axis are for grains of all orientations side by side. It can conduct under 5% as well along b as it does at best, so the coefficient there is of little use.", "The highest power factor is sought among the dopings of 10¹⁷ to 10²¹ per cm³ that give the coefficient the carriers' own sign, and leave the Fermi level within 0.5 eV of the gap. At 300, 600 and 900 K it is still rising at one of those limits. At 300 K its coefficient is under 100 μV/K in size, so the carriers' own conduction of heat would leave a poor thermoelectric."]}, "run_times": {"this_property": ["r²SCAN single point, 2 runs (16 atoms): 9 s (75 k-points) and 27 s (200 k-points) on 4 vCPUs (AMD EPYC).", "r²SCAN single point with band energies (16 atoms, 75 k-points, bands at 91 k-points): 11 s on 16 vCPUs (AMD EPYC).", "r²SCAN single point with band energies, 2 runs (16 atoms, 75 k-points): 12 s (bands at 17 k-points) and 18 s (bands at 21 k-points) on 4 vCPUs (AMD EPYC).", "r²SCAN+SOC single point with band energies, 7 runs (16 atoms, 75 k-points): from 12 s (bands at 10 k-points) to 78 s (bands at 101 k-points) on 16 vCPUs, summing to 4.1 min.", "Gaussian-process model of a hybrid's correction to the bands, 3 runs: 3 to 4 s each on 4 vCPUs (Intel Xeon), summing to 10 s.", "HSE06+SOC single point with band energies, 2 runs (16 atoms, 24 k-points, light settings): 2.9 min (bands at 18 k-points) and 4.6 min (bands at 12 k-points) on 16 vCPUs.", "BoltzTraP2, band interpolation and Boltzmann transport (16 atoms, 24 bands, 335 irreducible k-points): 8 s on 4 vCPUs (Intel Xeon).", "BoltzTraP2, band interpolation and search for valleys (16 atoms, 24 bands, 335 irreducible k-points): 3 s on 4 vCPUs (Intel Xeon).", "Together these used 3.2 vCPU-hours."]}}